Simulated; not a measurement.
{"material": "amorphous La₀.₉Tm₀.₁O₁.₅ on 4H-SiC", "family": "amorphous insulators on GaN and silicon carbide", "design": {"channel": "4H-SiC", "host": "La", "guest": "Tm", "share": 0.1, "nitrogen": 0}, "what": "one periodic stack of partly crystallised La₀.₉Tm₀.₁O₁.₅ and 4H-SiC(0001), with two interfaces", "formula": "La31Tm3C120H24O63Si120", "method": "Quenched from the melt with the learned potential PET-MAD, and partly relaxed in r²SCAN (our DFT code) with the channel's inner planes held. The barriers use this stack's line-up, HSE06 edges for the channel, and dielectric-dependent PBE0 edges for the vibrating glass. The channel is two mirrored halves, whose backs are capped with hydrogen and face each other across a gap.", "check_against_measurements": {"summary": "Barriers for holes were compared with 18 photoemission values from three groups, mostly of simple oxides on GaN. A change of insulator within one group's values was 0.63 eV off, against 1.03 eV for predicting no change, but among the metal oxides alone it was hardly better than predicting no change. Barriers for electrons failed the same check (1.6 eV off, no better than no change), and oxynitrides, the interface's own dipole and the other properties are unchecked.", "properties": {"barrier for holes": {"bar": "missed, with an error in a change of 0.63 eV, where 0.5 was allowed and predicting no change gives 1.03", "least_change_taken_as_resolved": "0.65 eV"}}, "failed": {"barrier for electrons": "an error in a change of 1.63 eV, against a bar of 0.50 and 1.60 for predicting no change"}}, "known_limit": "Against 12 measured cases on GaN and SiC, ten of this method's conduction edges were within about 0.8 eV, as often high as low. MgO's was about 3 eV too low, and that of an oxide of Al and Ti 1.5 eV too high. So a change in the barrier for electrons between insulators was no better than predicting none. Where our DFT code holds a lanthanide's 4f shell in the core, it uses pslibrary's PAW files with an added f projector. That projector was set by agreement with VASP, so a repeat in VASP isn't wholly independent.", "caveats": ["The learned potential treated Tm as Lu. DFT has Tm with its 4f shell in the core, so the edges leave out any 4f levels.", "By our own rule, a cell is partly crystallised if its cations' strongest Bragg peak is over half a perfect crystal's. Glassy ones have 0.15 to 0.4 of it, and some lie between.", "The hybrid's gaps of these glasses can miss those of real films by about 2 eV either way. Silica's is 9.9 eV against a measured 8.9 (Afanas'ev and Stesmans, 2000), and MgO's barriers on GaN are 2.3 eV for holes and 0.1 for electrons, against a measured 1.2 and 2.8 (Supardan and colleagues, 2019)."], "caution": "Some of these results are doubtful; see the notes after them.", "quench_ps": 13.8, "partly_crystallised": true, "strongest_bragg_peak_of_the_cations": 0.544, "barriers_ev": {"electrons": 0.831, "holes": 1.114}, "r2scan_gap_at_one_k_point_ev": 1.178, "largest_force_left_ev_angstrom": 0.168, "structure_from_learned_potential": {"lattice_angstrom": [[9.228, 5.328, 0.0], [-9.228, 5.328, 0.0], [0.0, 0.0, 46.459]], "sites_fractional": [["Si", 0.9994, 0.5032, 0.5916], ["Si", 0.1674, 0.8343, 0.5901], ["Si", 0.9979, 0.996, 0.5919], ["Si", 0.167, 0.334, 0.5827], ["Si", 0.3318, 0.6733, 0.591], ["Si", 0.3399, 0.1674, 0.5919], ["Si", 0.4992, 0.5019, 0.5906], ["Si", 0.668, 0.8327, 0.5896], ["Si", 0.5022, 0.0002, 0.5856], ["Si", 0.6683, 0.3343, 0.5909], ["Si", 0.8294, 0.6638, 0.5904], ["Si", 0.8328, 0.1622, 0.5901], ["C", 0.1651, 0.6669, 0.5764], ["C", 0.3339, 0.0014, 0.5758], ["C", 0.1689, 0.1658, 0.5782], ["C", 0.3325, 0.5036, 0.5767], ["C", 0.5008, 0.8324, 0.5755], ["C", 0.5009, 0.3347, 0.5771], ["C", 0.6644, 0.6653, 0.5759], ["C", 0.8352, 0.9994, 0.5761], ["C", 0.6699, 0.1687, 0.5761], ["C", 0.8333, 0.499, 0.5764], ["C", 0.9994, 0.8328, 0.5768], ["C", 0.9989, 0.3335, 0.5769], ["Si", 0.1659, 0.6668, 0.536], ["Si", 0.3336, 0.0003, 0.5354], ["Si", 0.1671, 0.1656, 0.5358], ["Si", 0.3338, 0.5015, 0.5353], ["Si", 0.5001, 0.8333, 0.5353], ["Si", 0.5007, 0.3338, 0.5363], ["Si", 0.6666, 0.6662, 0.5358], ["Si", 0.8335, 0.9993, 0.5358], ["Si", 0.667, 0.1669, 0.5354], ["Si", 0.8333, 0.5002, 0.5361], ["Si", 0.9993, 0.8328, 0.5362], ["Si", 0.9992, 0.3336, 0.5353], ["C", 0.1667, 0.5, 0.5222], ["C", 0.3333, 0.8333, 0.5222], ["C", 0.1667, 1.0, 0.5222], ["C", 0.3333, 0.3333, 0.5222], ["C", 0.5, 0.6667, 0.5222], ["C", 0.5, 0.1667, 0.5222], ["C", 0.6667, 0.5, 0.5222], ["C", 0.8333, 0.8333, 0.5222], ["C", 0.6667, 1.0, 0.5222], ["C", 0.8333, 0.3333, 0.5222], ["C", 0.0, 0.6667, 0.5222], ["C", 0.0, 0.1667, 0.5222], ["Si", 0.1667, 0.5, 0.4815], ["Si", 0.3333, 0.8333, 0.4815], ["Si", 0.1667, 1.0, 0.4815], ["Si", 0.3333, 0.3333, 0.4815], ["Si", 0.5, 0.6667, 0.4815], ["Si", 0.5, 0.1667, 0.4815], ["Si", 0.6667, 0.5, 0.4815], ["Si", 0.8333, 0.8333, 0.4815], ["Si", 0.6667, 1.0, 0.4815], ["Si", 0.8333, 0.3333, 0.4815], ["Si", 0.0, 0.6667, 0.4815], ["Si", 0.0, 0.1667, 0.4815], ["C", 0.1667, 0.6667, 0.4679], ["C", 0.3333, 0.0, 0.4679], ["C", 0.1667, 0.1667, 0.4679], ["C", 0.3333, 0.5, 0.4679], ["C", 0.5, 0.8333, 0.4679], ["C", 0.5, 0.3333, 0.4679], ["C", 0.6667, 0.6667, 0.4679], ["C", 0.8333, 0.0, 0.4679], ["C", 0.6667, 0.1667, 0.4679], ["C", 0.8333, 0.5, 0.4679], ["C", 0.0, 0.8333, 0.4679], ["C", 0.0, 0.3333, 0.4679], ["Si", 0.1667, 0.6667, 0.4273], ["Si", 0.3333, 0.0, 0.4273], ["Si", 0.1667, 0.1667, 0.4273], ["Si", 0.3333, 0.5, 0.4273], ["Si", 0.5, 0.8333, 0.4273], ["Si", 0.5, 0.3333, 0.4273], ["Si", 0.6667, 0.6667, 0.4273], ["Si", 0.8333, 0.0, 0.4273], ["Si", 0.6667, 0.1667, 0.4273], ["Si", 0.8333, 0.5, 0.4273], ["Si", 0.0, 0.8333, 0.4273], ["Si", 0.0, 0.3333, 0.4273], ["C", 1.0, 0.5, 0.4138], ["C", 0.1667, 0.8333, 0.4138], ["C", 0.0, 0.0, 0.4138], ["C", 0.1667, 0.3333, 0.4138], ["C", 0.3333, 0.6667, 0.4138], ["C", 0.3333, 0.1667, 0.4138], ["C", 0.5, 0.5, 0.4138], ["C", 0.6667, 0.8333, 0.4138], ["C", 0.5, 1.0, 0.4138], ["C", 0.6667, 0.3333, 0.4138], ["C", 0.8333, 0.6667, 0.4138], ["C", 0.8333, 0.1667, 0.4138], ["Si", 1.0, 0.5, 0.3731], ["Si", 0.1667, 0.8333, 0.3731], ["Si", 0.0, 0.0, 0.3731], ["Si", 0.1667, 0.3333, 0.3731], ["Si", 0.3333, 0.6667, 0.3731], ["Si", 0.3333, 0.1667, 0.3731], ["Si", 0.5, 0.5, 0.3731], ["Si", 0.6667, 0.8333, 0.3731], ["Si", 0.5, 1.0, 0.3731], ["Si", 0.6667, 0.3333, 0.3731], ["Si", 0.8333, 0.6667, 0.3731], ["Si", 0.8333, 0.1667, 0.3731], ["C", 0.1667, 0.6667, 0.3595], ["C", 0.3333, 0.0, 0.3595], ["C", 0.1667, 0.1667, 0.3595], ["C", 0.3333, 0.5, 0.3595], ["C", 0.5, 0.8333, 0.3595], ["C", 0.5, 0.3333, 0.3595], ["C", 0.6667, 0.6667, 0.3595], ["C", 0.8333, 0.0, 0.3595], ["C", 0.6667, 0.1667, 0.3595], ["C", 0.8333, 0.5, 0.3595], ["C", 0.0, 0.8333, 0.3595], ["C", 0.0, 0.3333, 0.3595], ["H", 0.1667, 0.6667, 0.3365], ["H", 0.3333, 0.0, 0.3365], ["H", 0.1667, 0.1667, 0.3365], ["H", 0.3333, 0.5, 0.3365], ["H", 0.5, 0.8333, 0.3365], ["H", 0.5, 0.3333, 0.3365], ["H", 0.6667, 0.6667, 0.3365], ["H", 0.8333, 0.0, 0.3365], ["H", 0.6667, 0.1667, 0.3365], ["H", 0.8333, 0.5, 0.3365], ["H", 0.0, 0.8333, 0.3365], ["H", 0.0, 0.3333, 0.3365], ["Si", 0.0031, 0.5004, 0.0001], ["Si", 0.1668, 0.8278, 0.0003], ["Si", 0.0007, 0.0017, 0.9983], ["Si", 0.1722, 0.3364, 0.9982], ["Si", 0.3337, 0.6659, 0.0029], ["Si", 0.33, 0.162, 0.9993], ["Si", 0.5055, 0.5078, 0.0005], ["Si", 0.6667, 0.8386, 0.9996], ["Si", 0.4913, 0.9944, 0.0006], ["Si", 0.6625, 0.3293, 0.9986], ["Si", 0.8353, 0.6666, 0.9978], ["Si", 0.8368, 0.1696, 0.999], ["C", 0.1661, 0.6643, 0.0151], ["C", 0.3296, 0.9979, 0.0144], ["C", 0.1665, 0.1677, 0.0128], ["C", 0.3352, 0.4992, 0.0141], ["C", 0.5, 0.8335, 0.0145], ["C", 0.4985, 0.3334, 0.0126], ["C", 0.6721, 0.6726, 0.0132], ["C", 0.8351, 0.0027, 0.0129], ["C", 0.6651, 0.1639, 0.0125], ["C", 0.8322, 0.498, 0.0123], ["C", 0.0005, 0.8335, 0.0124], ["C", 0.0035, 0.3338, 0.0129], ["Si", 0.1668, 0.6663, 0.0549], ["Si", 0.3324, 0.9998, 0.0544], ["Si", 0.1665, 0.1669, 0.0536], ["Si", 0.3333, 0.4997, 0.0544], ["Si", 0.4999, 0.8331, 0.0547], ["Si", 0.4997, 0.3332, 0.0536], ["Si", 0.6683, 0.6681, 0.0539], ["Si", 0.8339, 0.0006, 0.0537], ["Si", 0.6666, 0.1664, 0.0536], ["Si", 0.8329, 0.4998, 0.0535], ["Si", 0.9998, 0.8334, 0.0535], ["Si", 0.0007, 0.3331, 0.0538], ["C", 0.1667, 0.5, 0.0676], ["C", 0.3333, 0.8333, 0.0676], ["C", 0.1667, 1.0, 0.0676], ["C", 0.3333, 0.3333, 0.0676], ["C", 0.5, 0.6667, 0.0676], ["C", 0.5, 0.1667, 0.0676], ["C", 0.6667, 0.5, 0.0676], ["C", 0.8333, 0.8333, 0.0676], ["C", 0.6667, 1.0, 0.0676], ["C", 0.8333, 0.3333, 0.0676], ["C", 0.0, 0.6667, 0.0676], ["C", 0.0, 0.1667, 0.0676], ["Si", 0.1667, 0.5, 0.1084], ["Si", 0.3333, 0.8333, 0.1084], ["Si", 0.1667, 1.0, 0.1084], ["Si", 0.3333, 0.3333, 0.1084], ["Si", 0.5, 0.6667, 0.1084], ["Si", 0.5, 0.1667, 0.1084], ["Si", 0.6667, 0.5, 0.1084], ["Si", 0.8333, 0.8333, 0.1084], ["Si", 0.6667, 1.0, 0.1084], ["Si", 0.8333, 0.3333, 0.1084], ["Si", 0.0, 0.6667, 0.1084], ["Si", 0.0, 0.1667, 0.1084], ["C", 0.1667, 0.6667, 0.122], ["C", 0.3333, 0.0, 0.122], ["C", 0.1667, 0.1667, 0.122], ["C", 0.3333, 0.5, 0.122], ["C", 0.5, 0.8333, 0.122], ["C", 0.5, 0.3333, 0.122], ["C", 0.6667, 0.6667, 0.122], ["C", 0.8333, 0.0, 0.122], ["C", 0.6667, 0.1667, 0.122], ["C", 0.8333, 0.5, 0.122], ["C", 0.0, 0.8333, 0.122], ["C", 0.0, 0.3333, 0.122], ["Si", 0.1667, 0.6667, 0.1626], ["Si", 0.3333, 0.0, 0.1626], ["Si", 0.1667, 0.1667, 0.1626], ["Si", 0.3333, 0.5, 0.1626], ["Si", 0.5, 0.8333, 0.1626], ["Si", 0.5, 0.3333, 0.1626], ["Si", 0.6667, 0.6667, 0.1626], ["Si", 0.8333, 0.0, 0.1626], ["Si", 0.6667, 0.1667, 0.1626], ["Si", 0.8333, 0.5, 0.1626], ["Si", 0.0, 0.8333, 0.1626], ["Si", 0.0, 0.3333, 0.1626], ["C", 1.0, 0.5, 0.176], ["C", 0.1667, 0.8333, 0.176], ["C", 0.0, 0.0, 0.176], ["C", 0.1667, 0.3333, 0.176], ["C", 0.3333, 0.6667, 0.176], ["C", 0.3333, 0.1667, 0.176], ["C", 0.5, 0.5, 0.176], ["C", 0.6667, 0.8333, 0.176], ["C", 0.5, 1.0, 0.176], ["C", 0.6667, 0.3333, 0.176], ["C", 0.8333, 0.6667, 0.176], ["C", 0.8333, 0.1667, 0.176], ["Si", 1.0, 0.5, 0.2168], ["Si", 0.1667, 0.8333, 0.2168], ["Si", 0.0, 0.0, 0.2168], ["Si", 0.1667, 0.3333, 0.2168], ["Si", 0.3333, 0.6667, 0.2168], ["Si", 0.3333, 0.1667, 0.2168], ["Si", 0.5, 0.5, 0.2168], ["Si", 0.6667, 0.8333, 0.2168], ["Si", 0.5, 1.0, 0.2168], ["Si", 0.6667, 0.3333, 0.2168], ["Si", 0.8333, 0.6667, 0.2168], ["Si", 0.8333, 0.1667, 0.2168], ["C", 0.1667, 0.6667, 0.2304], ["C", 0.3333, 0.0, 0.2304], ["C", 0.1667, 0.1667, 0.2304], ["C", 0.3333, 0.5, 0.2304], ["C", 0.5, 0.8333, 0.2304], ["C", 0.5, 0.3333, 0.2304], ["C", 0.6667, 0.6667, 0.2304], ["C", 0.8333, 0.0, 0.2304], ["C", 0.6667, 0.1667, 0.2304], ["C", 0.8333, 0.5, 0.2304], ["C", 0.0, 0.8333, 0.2304], ["C", 0.0, 0.3333, 0.2304], ["H", 0.1667, 0.6667, 0.2534], ["H", 0.3333, 0.0, 0.2534], ["H", 0.1667, 0.1667, 0.2534], ["H", 0.3333, 0.5, 0.2534], ["H", 0.5, 0.8333, 0.2534], ["H", 0.5, 0.3333, 0.2534], ["H", 0.6667, 0.6667, 0.2534], ["H", 0.8333, 0.0, 0.2534], ["H", 0.6667, 0.1667, 0.2534], ["H", 0.8333, 0.5, 0.2534], ["H", 0.0, 0.8333, 0.2534], ["H", 0.0, 0.3333, 0.2534], ["La", 0.2555, 0.796, 0.7257], ["O", 0.0166, 0.5062, 0.9653], ["O", 0.7931, 0.0596, 0.7764], ["O", 0.5119, 0.4301, 0.7446], ["O", 0.8903, 0.8684, 0.6857], ["O", 0.9068, 0.6392, 0.7544], ["O", 0.317, 0.2603, 0.6972], ["Tm", 0.0189, 0.1935, 0.7819], ["O", 0.0031, 0.0089, 0.9631], ["O", 0.0209, 0.9069, 0.8355], ["La", 0.6946, 0.7225, 0.9298], ["La", 0.1432, 0.9382, 0.9318], ["La", 0.5857, 0.8257, 0.7815], ["O", 0.98, 0.3469, 0.803], ["O", 0.6053, 0.944, 0.6722], ["O", 0.9141, 0.5588, 0.8584], ["O", 0.333, 0.0279, 0.8481], ["Tm", 0.9242, 0.4804, 0.7329], ["O", 0.4735, 0.9595, 0.7456], ["La", 0.8385, 0.3257, 0.6603], ["O", 0.9089, 0.5368, 0.6906], ["La", 0.4691, 0.1997, 0.7308], ["O", 0.6571, 0.4992, 0.9102], ["O", 0.9967, 0.1659, 0.8718], ["O", 0.5535, 0.555, 0.6895], ["La", 0.9936, 0.7465, 0.659], ["La", 0.6982, 0.0443, 0.7183], ["O", 0.2023, 0.5717, 0.8483], ["La", 0.489, 0.6931, 0.6615], ["O", 0.5144, 0.5307, 0.9659], ["La", 0.5406, 0.0218, 0.8641], ["La", 0.2139, 0.1691, 0.8565], ["O", 0.4663, 0.9745, 0.9662], ["O", 0.3405, 0.6935, 0.6251], ["O", 0.4205, 0.3942, 0.849], ["O", 0.1059, 0.2477, 0.7413], ["O", 0.4064, 0.5674, 0.9116], ["La", 0.6616, 0.4317, 0.862], ["O", 0.8195, 0.6553, 0.6247], ["La", 0.5027, 0.3589, 0.6605], ["O", 0.682, 0.2329, 0.9007], ["O", 0.8349, 0.1602, 0.6248], ["La", 0.6385, 0.0509, 0.9352], ["O", 0.3288, 0.6608, 0.699], ["La", 0.2362, 0.6173, 0.9357], ["La", 0.185, 0.5712, 0.7967], ["O", 0.7389, 0.2786, 0.7409], ["O", 0.6834, 0.6641, 0.8523], ["O", 0.6914, 0.6866, 0.7823], ["Tm", 0.8292, 0.9899, 0.6542], ["O", 0.6666, 0.323, 0.6257], ["O", 0.225, 0.908, 0.6852], ["O", 0.1683, 0.8049, 0.966], ["O", 0.2237, 0.1739, 0.9079], ["La", 0.8318, 0.9068, 0.8628], ["O", 0.6606, 0.8554, 0.9648], ["O", 0.2145, 0.0092, 0.7441], ["O", 0.7178, 0.2114, 0.8414], ["O", 0.5696, 0.1954, 0.6832], ["O", 0.6462, 0.8186, 0.7328], ["O", 0.2407, 0.7978, 0.9042], ["O", 0.9947, 0.9939, 0.6265], ["La", 0.8335, 0.4531, 0.9315], ["O", 0.531, 0.8475, 0.8327], ["O", 0.6516, 0.3172, 0.9634], ["O", 0.1971, 0.1998, 0.8041], ["O", 0.3832, 0.5733, 0.7772], ["La", 0.0268, 0.1983, 0.927], ["O", 0.1886, 0.3499, 0.9628], ["La", 0.9651, 0.3618, 0.86], ["La", 0.7221, 0.6618, 0.7274], ["O", 0.9937, 0.497, 0.6262], ["O", 0.3523, 0.1611, 0.6265], ["La", 0.7103, 0.2349, 0.7922], ["La", 0.0981, 0.0758, 0.7083], ["La", 0.8763, 0.6797, 0.8041], ["O", 0.3214, 0.1482, 0.9644], ["O", 0.4823, 0.5031, 0.625], ["La", 0.2468, 0.0086, 0.7942], ["O", 0.6692, 0.8356, 0.6241], ["O", 0.1817, 0.8453, 0.6245], ["O", 0.137, 0.5532, 0.7461], ["O", 0.473, 0.1968, 0.7831], ["La", 0.428, 0.3505, 0.9334], ["La", 0.4816, 0.4255, 0.7941], ["La", 0.1385, 0.7677, 0.8588], ["O", 0.1465, 0.7598, 0.8046], ["La", 0.411, 0.9869, 0.6528], ["O", 0.036, 0.4181, 0.9102], ["La", 0.4447, 0.6247, 0.8639], ["La", 0.3179, 0.4715, 0.7265], ["O", 0.9248, 0.8695, 0.9041], ["O", 0.638, 0.8954, 0.896], ["O", 0.7016, 0.4427, 0.81], ["O", 0.8348, 0.6619, 0.9625], ["O", 0.8452, 0.1782, 0.9634], ["O", 0.9045, 0.1644, 0.6856]]}, "structure_after_r2scan": {"lattice_angstrom": [[9.228, 5.328, 0.0], [-9.228, 5.328, 0.0], [0.0, 0.0, 46.459]], "sites_fractional": [["Si", 0.9987, 0.502, 0.5914], ["Si", 0.1638, 0.8311, 0.5904], ["Si", 0.9967, 0.9954, 0.5919], ["Si", 0.166, 0.3334, 0.583], ["Si", 0.3289, 0.6718, 0.5908], ["Si", 0.3379, 0.1681, 0.592], ["Si", 0.4972, 0.5011, 0.591], ["Si", 0.6683, 0.8317, 0.59], ["Si", 0.5012, 0.9994, 0.5809], ["Si", 0.6656, 0.3346, 0.5913], ["Si", 0.8284, 0.6625, 0.5907], ["Si", 0.8333, 0.1617, 0.5899], ["C", 0.1637, 0.6663, 0.5762], ["C", 0.3327, 0.0001, 0.5763], ["C", 0.1676, 0.1651, 0.578], ["C", 0.3314, 0.5033, 0.5767], ["C", 0.5003, 0.8318, 0.5756], ["C", 0.4993, 0.3345, 0.5771], ["C", 0.6634, 0.6645, 0.5762], ["C", 0.8338, 0.9984, 0.576], ["C", 0.6684, 0.1682, 0.5763], ["C", 0.8317, 0.4976, 0.5765], ["C", 0.9983, 0.832, 0.5768], ["C", 0.9982, 0.3327, 0.5766], ["Si", 0.1651, 0.6662, 0.5361], ["Si", 0.3328, 0.0, 0.5351], ["Si", 0.1669, 0.166, 0.5358], ["Si", 0.3332, 0.501, 0.5354], ["Si", 0.5, 0.8325, 0.5348], ["Si", 0.5006, 0.3343, 0.5365], ["Si", 0.6667, 0.666, 0.5361], ["Si", 0.8336, 0.9989, 0.536], ["Si", 0.6675, 0.1675, 0.535], ["Si", 0.833, 0.5003, 0.5363], ["Si", 0.9986, 0.8321, 0.5364], ["Si", 0.9995, 0.3334, 0.5354], ["C", 0.1667, 0.5, 0.5222], ["C", 0.3333, 0.8333, 0.5222], ["C", 0.1667, 1.0, 0.5222], ["C", 0.3333, 0.3333, 0.5222], ["C", 0.5, 0.6667, 0.5222], ["C", 0.5, 0.1667, 0.5222], ["C", 0.6667, 0.5, 0.5222], ["C", 0.8333, 0.8333, 0.5222], ["C", 0.6667, 1.0, 0.5222], ["C", 0.8333, 0.3333, 0.5222], ["C", 0.0, 0.6667, 0.5222], ["C", 0.0, 0.1667, 0.5222], ["Si", 0.1667, 0.5, 0.4815], ["Si", 0.3333, 0.8333, 0.4815], ["Si", 0.1667, 1.0, 0.4815], ["Si", 0.3333, 0.3333, 0.4815], ["Si", 0.5, 0.6667, 0.4815], ["Si", 0.5, 0.1667, 0.4815], ["Si", 0.6667, 0.5, 0.4815], ["Si", 0.8333, 0.8333, 0.4815], ["Si", 0.6667, 1.0, 0.4815], ["Si", 0.8333, 0.3333, 0.4815], ["Si", 0.0, 0.6667, 0.4815], ["Si", 0.0, 0.1667, 0.4815], ["C", 0.1667, 0.6667, 0.4679], ["C", 0.3333, 0.0, 0.4679], ["C", 0.1667, 0.1667, 0.4679], ["C", 0.3333, 0.5, 0.4679], ["C", 0.5, 0.8333, 0.4679], ["C", 0.5, 0.3333, 0.4679], ["C", 0.6667, 0.6667, 0.4679], ["C", 0.8333, 0.0, 0.4679], ["C", 0.6667, 0.1667, 0.4679], ["C", 0.8333, 0.5, 0.4679], ["C", 0.0, 0.8333, 0.4679], ["C", 0.0, 0.3333, 0.4679], ["Si", 0.1667, 0.6667, 0.4273], ["Si", 0.3333, 0.0, 0.4273], ["Si", 0.1667, 0.1667, 0.4273], ["Si", 0.3333, 0.5, 0.4273], ["Si", 0.5, 0.8333, 0.4273], ["Si", 0.5, 0.3333, 0.4273], ["Si", 0.6667, 0.6667, 0.4273], ["Si", 0.8333, 0.0, 0.4273], ["Si", 0.6667, 0.1667, 0.4273], ["Si", 0.8333, 0.5, 0.4273], ["Si", 0.0, 0.8333, 0.4273], ["Si", 0.0, 0.3333, 0.4273], ["C", 1.0, 0.5, 0.4138], ["C", 0.1667, 0.8333, 0.4138], ["C", 0.0, 0.0, 0.4138], ["C", 0.1667, 0.3333, 0.4138], ["C", 0.3333, 0.6667, 0.4138], ["C", 0.3333, 0.1667, 0.4138], ["C", 0.5, 0.5, 0.4138], ["C", 0.6667, 0.8333, 0.4138], ["C", 0.5, 1.0, 0.4138], ["C", 0.6667, 0.3333, 0.4138], ["C", 0.8333, 0.6667, 0.4138], ["C", 0.8333, 0.1667, 0.4138], ["Si", 1.0, 0.5, 0.3731], ["Si", 0.1667, 0.8333, 0.3731], ["Si", 0.0, 0.0, 0.3731], ["Si", 0.1667, 0.3333, 0.3731], ["Si", 0.3333, 0.6667, 0.3731], ["Si", 0.3333, 0.1667, 0.3731], ["Si", 0.5, 0.5, 0.3731], ["Si", 0.6667, 0.8333, 0.3731], ["Si", 0.5, 1.0, 0.3731], ["Si", 0.6667, 0.3333, 0.3731], ["Si", 0.8333, 0.6667, 0.3731], ["Si", 0.8333, 0.1667, 0.3731], ["C", 0.1667, 0.6667, 0.3595], ["C", 0.3333, 0.0, 0.3595], ["C", 0.1667, 0.1667, 0.3595], ["C", 0.3333, 0.5, 0.3595], ["C", 0.5, 0.8333, 0.3595], ["C", 0.5, 0.3333, 0.3595], ["C", 0.6667, 0.6667, 0.3595], ["C", 0.8333, 0.0, 0.3595], ["C", 0.6667, 0.1667, 0.3595], ["C", 0.8333, 0.5, 0.3595], ["C", 0.0, 0.8333, 0.3595], ["C", 0.0, 0.3333, 0.3595], ["H", 0.1667, 0.6667, 0.3365], ["H", 0.3333, 0.0, 0.3365], ["H", 0.1667, 0.1667, 0.3365], ["H", 0.3333, 0.5, 0.3365], ["H", 0.5, 0.8333, 0.3365], ["H", 0.5, 0.3333, 0.3365], ["H", 0.6667, 0.6667, 0.3365], ["H", 0.8333, 0.0, 0.3365], ["H", 0.6667, 0.1667, 0.3365], ["H", 0.8333, 0.5, 0.3365], ["H", 0.0, 0.8333, 0.3365], ["H", 0.0, 0.3333, 0.3365], ["Si", 0.0004, 0.4977, 0.9999], ["Si", 0.1673, 0.8302, 0.0003], ["Si", 0.0006, 0.0013, 0.9984], ["Si", 0.1698, 0.3346, 0.9987], ["Si", 0.3348, 0.667, 0.0097], ["Si", 0.3303, 0.1626, 0.9996], ["Si", 0.507, 0.5083, 0.0006], ["Si", 0.6688, 0.8368, 0.9999], ["Si", 0.4911, 0.9952, 0.0006], ["Si", 0.6626, 0.3298, 0.9983], ["Si", 0.8358, 0.6663, 0.9979], ["Si", 0.8358, 0.168, 0.9993], ["C", 0.166, 0.6644, 0.0148], ["C", 0.3301, 0.9983, 0.0145], ["C", 0.1665, 0.1675, 0.013], ["C", 0.335, 0.4995, 0.0141], ["C", 0.5017, 0.8343, 0.0147], ["C", 0.4985, 0.334, 0.0126], ["C", 0.6725, 0.6718, 0.0136], ["C", 0.835, 0.0018, 0.0132], ["C", 0.6647, 0.1637, 0.0124], ["C", 0.8324, 0.4978, 0.0124], ["C", 0.0009, 0.8334, 0.0125], ["C", 0.0025, 0.3332, 0.0131], ["Si", 0.1657, 0.6661, 0.0555], ["Si", 0.3324, 0.0004, 0.0543], ["Si", 0.1659, 0.1663, 0.0535], ["Si", 0.3331, 0.4987, 0.0552], ["Si", 0.5012, 0.8342, 0.0554], ["Si", 0.5002, 0.3333, 0.0535], ["Si", 0.6691, 0.6679, 0.0539], ["Si", 0.8343, 0.0003, 0.0537], ["Si", 0.6663, 0.1666, 0.0534], ["Si", 0.8325, 0.4991, 0.0533], ["Si", 0.9999, 0.8338, 0.0533], ["Si", 0.9998, 0.3323, 0.0537], ["C", 0.1667, 0.5, 0.0676], ["C", 0.3333, 0.8333, 0.0676], ["C", 0.1667, 1.0, 0.0676], ["C", 0.3333, 0.3333, 0.0676], ["C", 0.5, 0.6667, 0.0676], ["C", 0.5, 0.1667, 0.0676], ["C", 0.6667, 0.5, 0.0676], ["C", 0.8333, 0.8333, 0.0676], ["C", 0.6667, 1.0, 0.0676], ["C", 0.8333, 0.3333, 0.0676], ["C", 0.0, 0.6667, 0.0676], ["C", 0.0, 0.1667, 0.0676], ["Si", 0.1667, 0.5, 0.1084], ["Si", 0.3333, 0.8333, 0.1084], ["Si", 0.1667, 1.0, 0.1084], ["Si", 0.3333, 0.3333, 0.1084], ["Si", 0.5, 0.6667, 0.1084], ["Si", 0.5, 0.1667, 0.1084], ["Si", 0.6667, 0.5, 0.1084], ["Si", 0.8333, 0.8333, 0.1084], ["Si", 0.6667, 1.0, 0.1084], ["Si", 0.8333, 0.3333, 0.1084], ["Si", 0.0, 0.6667, 0.1084], ["Si", 0.0, 0.1667, 0.1084], ["C", 0.1667, 0.6667, 0.122], ["C", 0.3333, 0.0, 0.122], ["C", 0.1667, 0.1667, 0.122], ["C", 0.3333, 0.5, 0.122], ["C", 0.5, 0.8333, 0.122], ["C", 0.5, 0.3333, 0.122], ["C", 0.6667, 0.6667, 0.122], ["C", 0.8333, 0.0, 0.122], ["C", 0.6667, 0.1667, 0.122], ["C", 0.8333, 0.5, 0.122], ["C", 0.0, 0.8333, 0.122], ["C", 0.0, 0.3333, 0.122], ["Si", 0.1667, 0.6667, 0.1626], ["Si", 0.3333, 0.0, 0.1626], ["Si", 0.1667, 0.1667, 0.1626], ["Si", 0.3333, 0.5, 0.1626], ["Si", 0.5, 0.8333, 0.1626], ["Si", 0.5, 0.3333, 0.1626], ["Si", 0.6667, 0.6667, 0.1626], ["Si", 0.8333, 0.0, 0.1626], ["Si", 0.6667, 0.1667, 0.1626], ["Si", 0.8333, 0.5, 0.1626], ["Si", 0.0, 0.8333, 0.1626], ["Si", 0.0, 0.3333, 0.1626], ["C", 1.0, 0.5, 0.176], ["C", 0.1667, 0.8333, 0.176], ["C", 0.0, 0.0, 0.176], ["C", 0.1667, 0.3333, 0.176], ["C", 0.3333, 0.6667, 0.176], ["C", 0.3333, 0.1667, 0.176], ["C", 0.5, 0.5, 0.176], ["C", 0.6667, 0.8333, 0.176], ["C", 0.5, 1.0, 0.176], ["C", 0.6667, 0.3333, 0.176], ["C", 0.8333, 0.6667, 0.176], ["C", 0.8333, 0.1667, 0.176], ["Si", 1.0, 0.5, 0.2168], ["Si", 0.1667, 0.8333, 0.2168], ["Si", 0.0, 0.0, 0.2168], ["Si", 0.1667, 0.3333, 0.2168], ["Si", 0.3333, 0.6667, 0.2168], ["Si", 0.3333, 0.1667, 0.2168], ["Si", 0.5, 0.5, 0.2168], ["Si", 0.6667, 0.8333, 0.2168], ["Si", 0.5, 1.0, 0.2168], ["Si", 0.6667, 0.3333, 0.2168], ["Si", 0.8333, 0.6667, 0.2168], ["Si", 0.8333, 0.1667, 0.2168], ["C", 0.1667, 0.6667, 0.2304], ["C", 0.3333, 0.0, 0.2304], ["C", 0.1667, 0.1667, 0.2304], ["C", 0.3333, 0.5, 0.2304], ["C", 0.5, 0.8333, 0.2304], ["C", 0.5, 0.3333, 0.2304], ["C", 0.6667, 0.6667, 0.2304], ["C", 0.8333, 0.0, 0.2304], ["C", 0.6667, 0.1667, 0.2304], ["C", 0.8333, 0.5, 0.2304], ["C", 0.0, 0.8333, 0.2304], ["C", 0.0, 0.3333, 0.2304], ["H", 0.1667, 0.6667, 0.2534], ["H", 0.3333, 0.0, 0.2534], ["H", 0.1667, 0.1667, 0.2534], ["H", 0.3333, 0.5, 0.2534], ["H", 0.5, 0.8333, 0.2534], ["H", 0.5, 0.3333, 0.2534], ["H", 0.6667, 0.6667, 0.2534], ["H", 0.8333, 0.0, 0.2534], ["H", 0.6667, 0.1667, 0.2534], ["H", 0.8333, 0.5, 0.2534], ["H", 0.0, 0.8333, 0.2534], ["H", 0.0, 0.3333, 0.2534], ["La", 0.2497, 0.7978, 0.7285], ["O", 0.0178, 0.5069, 0.9654], ["O", 0.7937, 0.0601, 0.7895], ["O", 0.5009, 0.4329, 0.7452], ["O", 0.8891, 0.8715, 0.6854], ["O", 0.9139, 0.665, 0.7499], ["O", 0.3023, 0.2577, 0.6988], ["Tm", 0.021, 0.1949, 0.7866], ["O", 0.0027, 0.0073, 0.9632], ["O", 0.0206, 0.9269, 0.8317], ["La", 0.7002, 0.7221, 0.9295], ["La", 0.148, 0.9444, 0.9323], ["La", 0.5843, 0.8396, 0.782], ["O", 0.9863, 0.3542, 0.8064], ["O", 0.5986, 0.9437, 0.6711], ["O", 0.9144, 0.5572, 0.8739], ["O", 0.3253, 0.0312, 0.8509], ["Tm", 0.9182, 0.4873, 0.7327], ["O", 0.4694, 0.9535, 0.7494], ["La", 0.838, 0.3313, 0.6591], ["O", 0.9051, 0.5354, 0.6895], ["La", 0.4649, 0.2075, 0.7332], ["O", 0.65, 0.4946, 0.9103], ["O", 0.9961, 0.1718, 0.8732], ["O", 0.5508, 0.5557, 0.6887], ["La", 0.9884, 0.7492, 0.6596], ["La", 0.6881, 0.058, 0.7163], ["O", 0.1954, 0.5819, 0.8507], ["La", 0.4806, 0.6906, 0.6617], ["O", 0.5131, 0.5348, 0.9664], ["La", 0.5359, 0.0269, 0.8648], ["La", 0.2174, 0.1822, 0.8577], ["O", 0.4633, 0.9653, 0.9665], ["O", 0.3391, 0.6975, 0.6248], ["O", 0.4214, 0.4087, 0.8512], ["O", 0.0867, 0.2413, 0.7439], ["O", 0.4125, 0.5816, 0.913], ["La", 0.6688, 0.4509, 0.8609], ["O", 0.8186, 0.6527, 0.6249], ["La", 0.4878, 0.3517, 0.6617], ["O", 0.7095, 0.2282, 0.9035], ["O", 0.8333, 0.1608, 0.6245], ["La", 0.6384, 0.0398, 0.9356], ["O", 0.3323, 0.6667, 0.7014], ["La", 0.2387, 0.6231, 0.9348], ["La", 0.1866, 0.5803, 0.799], ["O", 0.7346, 0.284, 0.7423], ["O", 0.6868, 0.6769, 0.849], ["O", 0.6823, 0.6894, 0.7798], ["Tm", 0.8267, 0.9924, 0.6542], ["O", 0.6586, 0.3184, 0.626], ["O", 0.2215, 0.9047, 0.6864], ["O", 0.1678, 0.8047, 0.9661], ["O", 0.225, 0.1789, 0.909], ["La", 0.8364, 0.9159, 0.8622], ["O", 0.66, 0.8503, 0.9652], ["O", 0.2155, 0.0152, 0.7467], ["O", 0.7032, 0.2347, 0.8441], ["O", 0.5557, 0.1882, 0.6848], ["O", 0.6886, 0.8647, 0.7348], ["O", 0.2564, 0.812, 0.904], ["O", 0.9923, 0.9939, 0.6264], ["La", 0.8356, 0.4515, 0.9301], ["O", 0.5097, 0.851, 0.8331], ["O", 0.651, 0.3196, 0.9633], ["O", 0.2159, 0.2188, 0.8057], ["O", 0.379, 0.5777, 0.7781], ["La", 0.0275, 0.2032, 0.9278], ["O", 0.1916, 0.3532, 0.9636], ["La", 0.9607, 0.3659, 0.8626], ["La", 0.7146, 0.6735, 0.7269], ["O", 0.9974, 0.4966, 0.6259], ["O", 0.3471, 0.1583, 0.6265], ["La", 0.7196, 0.2482, 0.7946], ["La", 0.0863, 0.0712, 0.7119], ["La", 0.8825, 0.709, 0.7998], ["O", 0.3221, 0.148, 0.9647], ["O", 0.4748, 0.4989, 0.6254], ["La", 0.2564, 0.0193, 0.7971], ["O", 0.666, 0.8341, 0.6244], ["O", 0.1775, 0.8436, 0.6248], ["O", 0.1284, 0.5542, 0.7477], ["O", 0.4828, 0.2115, 0.7856], ["La", 0.4279, 0.3532, 0.9344], ["La", 0.4886, 0.4403, 0.7951], ["La", 0.1294, 0.7688, 0.861], ["O", 0.1398, 0.7643, 0.8063], ["La", 0.3992, 0.9816, 0.6542], ["O", 0.0524, 0.4258, 0.9115], ["La", 0.445, 0.6376, 0.8648], ["La", 0.3004, 0.466, 0.7285], ["O", 0.9344, 0.8695, 0.9024], ["O", 0.6402, 0.8916, 0.8952], ["O", 0.7326, 0.4718, 0.8097], ["O", 0.8345, 0.6628, 0.9628], ["O", 0.8442, 0.1749, 0.9638], ["O", 0.8954, 0.17, 0.685]]}, "definitions": "The barrier for holes is the channel's valence edge less the insulator's, and that for electrons is the insulator's conduction edge less the channel's. By our own rule, the glass's valence edge passes over one filled level for every 20 anions, which in oxides usually puts it 0.2 to 0.7 eV under the highest, and with nitrogen can put it further. Its conduction edge passes over up to as many empty levels that are spread over fewer than ten atoms.", "notes_on_the_results": {"caveats": ["Half or more of this design's stacks partly crystallised, so its mean barriers aren't those of a wholly amorphous insulator."]}, "run_times": ["r²SCAN and HSE06 on the channel's crystal in our DFT code (8 atoms): 8 s on 16 vCPUs (Intel Xeon).", "melt, quench and vibrations of the glass with PET-MAD, 6 runs (95 atoms): 990 to 1,668 s each on 4 vCPUs (AMD EPYC, Intel Xeon).", "r²SCAN relaxation of the glass in our DFT code, 6 runs (95 atoms): 172 to 1,456 s each on 16 vCPUs (AMD EPYC, Intel Xeon).", "levels of the glass in our DFT code, once with HSE06 and twice with dielectric-dependent PBE0, 6 runs (95 atoms): 275 to 495 s each on 16 vCPUs (AMD EPYC, Intel Xeon).", "melt and quench of the insulator on the channel with PET-MAD, 10 runs (265 atoms): 951 to 2,254 s each on 16 vCPUs (AMD EPYC, Intel Xeon).", "r²SCAN relaxation of the stack in our DFT code, 10 runs (361 atoms): 263 to 1,034 s each on 16 vCPUs (AMD EPYC, Intel Xeon)."]}